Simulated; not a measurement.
{"step": "MoBr4* + BH2* → MoBr3* + BH2Br*", "face": "Mo(110)", "about": "Part of a network of reactions for the thermal atomic layer deposition of Mo on itself. The slab was cut from the crystal at rev-vdW-DF2's lattice (a = 3.149 Å), and is 6.7 Å thick, with its lowest 50% of atoms held. In rev-vdW-DF2's tests of this slab with Cl, CO and an adatom, a finer k-mesh than the energies' moved an energy of adsorption by up to 0.03 eV (1.5%), a wider cell (where the site was the same) by 0.02 eV (0.8%), and more held layers by 0.02 eV (0.9%), where the percentages are of those energies' mean size. ", "method": "Plane-wave PAW DFT in our DFT code. rev-vdW-DF2 made the structures and vibrations, from starts that learned potentials proposed, and r²SCAN+rVV10, optB88-vdW and RPBE are single points on those structures. optB88-vdW is close kin to rev-vdW-DF2, so their agreement shows little, and RPBE has no dispersion, so it binds large fragments too weakly. A star marks what is adsorbed. Each fragment is alone in its cell on a clean face, where a film that grows is crowded and rough. Energies are electronic, with no zero-point energy unless they say so. The slab is Mo64, with its lowest 32 atoms held, in a cell of 1.12 nm² by 22.5 Å, with a dipole correction. Its k-mesh is 2×2 shifted for structures and 3×3 for energies, which are extrapolated from a Gaussian smearing of 0.2 eV. Each energy had a search for lower electronic states. rev-vdW-DF2's also tested for a magnet, and the other methods have spin only where it found one. Wavenumbers are with the slab held still, so by the reduced mass the stretch of a bond to one of its atoms is too low, by up to about half where that atom is much the lighter. Reactants and products are each at their lowest found, and apart, from runs that aren't among those timed here. For a metal complex that any cycle doses, a whole silane, H2, O2, O3 and N2O, that is only among the forms in which it lands from the gas. Atoms count as bonded within 1.22 times the sum of their covalent radii plus 0.1 Å, and hollows of different stacking aren't told apart.", "search": "The learned potential PET-MAD began 36 scans and 80 guesses with the bonds half made, and refined the lowest. A second search began from a low pose of MoBr4* that DFT had relaxed. DFT tried 1 of the lowest paths, and a lower one may exist. Moves between sites and conformers are taken to be faster than the step. One calculator jumped between all these structures, which is the likely cause of any warning on its trajectory's energy.", "known_errors": ["Against 15 barriers of small molecules on Ru, Rh, Ir and NiAl, derived from measurements (three are those of functionals that match molecular beams, one of them RPBE), the mean absolute error was 0.41 eV (46% of the mean size) in rev-vdW-DF2, 0.50 (55%) in r²SCAN+rVV10, 0.35 (39%) in optB88-vdW and 0.16 (18%) in RPBE. On average rev-vdW-DF2 put the 7 from the gas 0.56 eV (77%) too low, the 5 splittings on the surface 0.29 eV (31%) too low and the 3 recombinations 0.28 eV (22%) too high. In rev-vdW-DF2, 29 differences between them of over 0.2 eV (0.87 on average) were 58% off, and 86% had the right sign. So rev-vdW-DF2 missed our pass mark (0.2 eV and 25%, with differences under 50% off and 85% right in sign). RPBE met it. Trends between faces are barely tested. No measured case had a halogen, a precursor or a large ligand, or was on Mo or a silicide.", "In all 26 whole reactions that were checked against tabulated enthalpies (of metal halides, carbonyls and RuO₄), all four methods put the way from the gaseous precursor to the film too far uphill, by a mean 1.6 to 1.9 eV a molecule (47% to 57% of the mean size). Their spread doesn't show this error, and how it's shared among the steps is unknown.", "A random 162 steps were searched again on PET-MAD alone, about three times as hard and from another seed. In rev-vdW-DF2 its top was over 0.1 eV lower (about 14% of a typical barrier) in 24, and that much higher in 11. Only 10 of the lower ones were converged saddles that lead to the products, and those were at most 0.5 eV lower.", "As a test of the program alone, VASP made r²SCAN+rVV10 single points on the same structures for 1099 steps of smaller fragments without spin. Its barriers differed from our DFT code's by a mean 0.004 eV (0.6% of their mean size), and by at most 0.03."], "outcome": "On the lowest proposed path DFT couldn't converge this step's saddle, so the barrier is only an estimate, which may be too high or too low. The top is no stationary point: DFT relaxed it with its reacting coordinates held where PET-MAD's path was highest, and with springs on any other bond within the adsorbate that was about to part. ", "in_rev-vdW-DF2": {"apart": {"MoBr4*": "Mo to 3 Mo; Br to 3 Mo (×3); Br to 2 Mo", "BH2*": "B to 4 Mo; H to 1 Mo (×2)", "BH2Br*": "B to 3 Mo; H to 1 Mo (×2); Br to 1 Mo"}, "at_the_top": {"bonds_to_the_slab_Å": {"Mo1–Mo(s)": [2.37, 2.57, 2.62, 3.27], "Br2–Mo(s)": [2.78], "Br3–Mo(s)": [2.8, 2.81, 2.82], "Br4–Mo(s)": [2.74, 2.76, 2.96], "Br5–Mo(s)": [2.66, 2.79, 2.84], "B6–Mo(s)": [2.29, 2.31, 2.45], "H7–Mo(s)": [1.93], "H8–Mo(s)": [1.95]}, "own_bonds_Å": {"Mo1–Br3": 2.72, "Mo1–Br4": 2.64, "Mo1–Br5": 3.04, "Br2–B6": 1.97, "B6–H7": 1.28, "B6–H8": 1.29}, "bader_charge_e": -2.0, "bader_charges_e": {"Mo1": 0.33, "Br2": -0.53, "Br3": -0.53, "Br4": -0.53, "Br5": -0.52, "B6": 0.81, "H7": -0.52, "H8": -0.51}, "work_function_eV": {"clean": 4.84, "with_it": 4.21}, "d_band_centre_of_the_bonded_atoms_when_clean_eV": -0.21, "largest_move_of_a_slab_atom_Å": 0.13, "wavenumbers_cm-1": "34 49 54 63 66 73 88 98 116 121 132 137 141 190 208 345 376 610 649 842 1164 1289 1854 1918", "structure_Å": "Mo1 0.00 0.00 1.87; Br2 -0.65 -4.44 2.85; Br3 2.66 -0.34 2.30; Br4 -2.59 -0.29 2.32; Br5 0.64 2.95 2.22; B6 -2.16 -4.92 1.68; H7 -2.46 -6.15 1.93; H8 -3.16 -4.16 1.94; Mo(s) 1.26 -1.37 0.09; Mo(s) 0.38 1.35 -0.05; Mo(s) -1.38 -1.37 0.11; Mo(s) -2.41 1.27 0.04; Mo(s) -0.55 -3.93 0.12; Mo(s) 4.03 -1.37 0.06; Mo(s) 3.15 1.23 0.01; Mo(s) -4.21 -1.27 0.05; Mo(s) -0.60 3.90 0.07; Mo(s) 2.18 3.79 -0.01; Mo(s) -3.34 -3.84 0.02; Mo(s) -2.35 -6.50 0.03"}}, "notes": ["MoBr3* has no energy, as it relaxed to MoBr* + 2 Br*.", "Past the top further bonds part, to give MoBr2* + BH2Br* + Br*, so the path doesn't end at the equation's products, and any backward rate follows only from detailed balance."], "run_times": ["a search for a fragment's poses with the learned potential PET-MAD (69 atoms): 486 s on 16 vCPUs (AMD EPYC).", "a search for a step's saddles with the learned potential PET-MAD, 2 runs (72 atoms): 1,587 to 1,673 s each on 16 vCPUs (AMD EPYC).", "rev-vdW-DF2 search for a saddle and its ends in our DFT code, with the learned potential PET-MAD choosing the steps, 2 runs (72 atoms): 891 to 8,311 s each on 16 vCPUs (Intel Xeon).", "rev-vdW-DF2 relaxation of a slab in our DFT code (64 atoms): 29 s on 16 vCPUs (AMD EPYC).", "rev-vdW-DF2 single point on a slab in our DFT code, with a search for lower electronic states, 3 runs (64 to 72 atoms): 19 to 902 s each on 16 vCPUs (AMD EPYC, Intel Xeon).", "r²SCAN+rVV10 single point on a slab in our DFT code, with a search for lower electronic states, 2 runs (64 to 72 atoms): 123 s each on 16 vCPUs (AMD EPYC).", "optB88-vdW single point on a slab in our DFT code, with a search for lower electronic states, 2 runs (64 to 72 atoms): 37 to 55 s each on 16 vCPUs (AMD EPYC).", "RPBE single point on a slab in our DFT code, with a search for lower electronic states, 2 runs (64 to 72 atoms): 32 to 41 s each on 16 vCPUs (AMD EPYC).", "rev-vdW-DF2 force constants of an adsorbate by finite differences in our DFT code, 2 runs (72 atoms): 306 to 584 s each on 16 vCPUs (AMD EPYC, Intel Xeon)."]}